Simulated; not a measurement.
{"material": "NiAl(110) on Ti-ended Ti₃SiC₂(0001) (312 MAX structure)", "family": "metal films on conducting carbides and nitrides", "design": {"metal": "NiAl(110)", "substrate": "Ti3SiC2(0001):Ti"}, "interface": "NiAl(110) on Ti-ended Ti₃SiC₂(0001) (312 MAX structure)", "metal_structure": "caesium chloride", "model": "A clean film on a clean face, at 0 K. It is strained to a common cell with at least six of its atoms to a layer, and never to a smaller one or a multiple of that, even where the two lattices match, so it usually meets the face at many different sites. The work of adhesion is the work to part them, or twice the metal's surface energy if that is less. The contact angle follows from it by the Young–Dupré equation.", "method": "r²SCAN+rVV10 with PAW at 450 eV, in the DFT code. The learned potential PET-MAD searched for the face's reconstruction and the film's placing, and DFT relaxed the lowest that it found, with the ceramic's lower half held and the film's outer layers rigid. There is no dipole correction. Each material's crystal and surface energy, and an insulator's band edges, were calculated once beforehand, and aren't among this design's timed runs.", "check_against_measurements": {"summary": "The work of adhesion was compared with published wetting, mostly read at second hand (Samsonov 1980, Xiao 1996, Nicholas 1998, Frage 2002, and others). Nearly all is of liquid drops, whose works were divided by 0.78, the median ratio of the liquids' measured tensions to the calculated surface energies. Only six pairs on these crystals were scored, too few for a verdict. Changes between Ag, Cu, Co and Ni on TiN were 0.89 J/m² off, against 1.68 for predicting none. The one change of substrate was 2.7 J/m² off, against a single doubtful angle for Co on ZrN, so the least change is supported only for a change of metal. On TiN and TiC, Ag, Cu, Co and Sn came out 0.5 to 1.2 J/m² too high. Pairs that reacted in the laboratory or were disputed were left out, though some are allowed here, such as Co on TiC. The angle was not scored, and the height is unchecked. Those six are all on the rock salt structure. Two that were found later, Cu on Mo₂C and Ag on Ti₂SnC, were missed by 0.1 and 0.2 J/m². The second was calculated to wet fully, so its value is just twice silver's surface energy. The other structures are unchecked, as are films of Sb, Bi and compounds.", "properties": {"work of adhesion": {"bar": "missed, with an error in a change of 1.30 J/m² where at most 0.45 was allowed, on 4 independent changes where 8 were needed", "least_change_taken_as_resolved": "1.5 J/m²"}}}, "warnings": ["This face's ending names its highest atoms, or an ionic crystal's highest cation, which needn't make up its whole outer plane.", "The film is perfectly ordered, and none of its elements is let gather at a face. Its contact angle is only formal."], "work_of_adhesion_J_per_m2": 4.0, "work_to_part_J_per_m2": 4.1, "work_to_part_before_sides_relax_J_per_m2": 4.47, "work_to_part_by_PET_MAD_J_per_m2": 3.73, "given_back_as_sides_relax_J_per_m2": {"film": 0.32, "ceramic": 0.04}, "contact_angle_degrees": 0, "metal_surface_energy_J_per_m2": 2.0, "ceramic_surface_energy_mean_of_both_faces_J_per_m2": 3.21, "first_layer_above_highest_ceramic_atom_angstrom": 2.3, "first_layer_to_nearest_ceramic_atom": {"Al–Ti": {"least_angstrom": 2.66, "mean_angstrom": 2.73, "film_atoms": 8, "film_atoms_near_the_least": 8, "near_means_within_angstrom": 0.35}, "Al–C": {"least_angstrom": 3.44, "mean_angstrom": 3.67, "film_atoms": 8, "film_atoms_near_the_least": 7, "near_means_within_angstrom": 0.35}, "Al–Si": {"least_angstrom": 9.11, "mean_angstrom": 9.28, "film_atoms": 8, "film_atoms_near_the_least": 8, "near_means_within_angstrom": 0.35}, "Ni–Ti": {"least_angstrom": 2.46, "mean_angstrom": 2.59, "film_atoms": 8, "film_atoms_near_the_least": 8, "near_means_within_angstrom": 0.35}, "Ni–C": {"least_angstrom": 3.37, "mean_angstrom": 3.55, "film_atoms": 8, "film_atoms_near_the_least": 7, "near_means_within_angstrom": 0.35}, "Ni–Si": {"least_angstrom": 9.01, "mean_angstrom": 9.14, "film_atoms": 8, "film_atoms_near_the_least": 7, "near_means_within_angstrom": 0.35}}, "in_the_top_angstrom_of_a_cell_of_the_bare_face": "1 Ti", "area_angstrom2": 89.3, "film_principal_strains": [0.0153, -0.0478], "angle_as_laid_between_film_shortest_in_plane_bond_and_face_shortest_repeat_degrees": 7.6, "k_mesh": [3, 3, 1], "crystals": ["Ti₃SiC₂ is indexed in P63/mmc, with a = 3.062 Å, c = 17.650 Å, as DFT relaxed it. It started from the Crystallography Open Database's entry 9009647, which PET-MAD relaxed first.", "NiAl is indexed in Pm-3m, with a = 2.857 Å, as DFT relaxed it. It started from the Crystallography Open Database's entry 9008802, which PET-MAD relaxed first."], "structure_relaxed_by_PET_MAD": {"cell_angstrom": [[7.654, -2.651, 0.0], [3.062, 10.605, 0.0], [0.0, 0.0, 35.304]], "elements": ["Ti", "Ti", "Ti", "Ti", "Ti", "Ti", "Ti", "Ti", "Ti", "Ti", "Ti", "C", "C", "C", "C", "C", "C", "C", "C", "C", "C", "C", "Ti", "Ti", "Ti", "Ti", "Ti", "Ti", "Ti", "Ti", "Ti", "Ti", "Ti", "C", "C", "C", "C", "C", "C", "C", "C", "C", "C", "C", "Ti", "Ti", "Ti", "Ti", "Ti", "Ti", "Ti", "Ti", "Ti", "Ti", "Ti", "Si", "Si", "Si", "Si", "Si", "Si", "Si", "Si", "Si", "Si", "Si", "Ti", "Ti", "Ti", "Ti", "Ti", "Ti", "Ti", "Ti", "Ti", "Ti", "Ti", "C", "C", "C", "C", "C", "C", "C", "C", "C", "C", "C", "Ti", "Ti", "Ti", "Ti", "Ti", "Ti", "Ti", "Ti", "Ti", "Ti", "Ti", "C", "C", "C", "C", "C", "C", "C", "C", "C", "C", "C", "Ti", "Ti", "Ti", "Ti", "Ti", "Ti", "Ti", "Ti", "Ti", "Ti", "Ti", "Si", "Si", "Si", "Si", "Si", "Si", "Si", "Si", "Si", "Si", "Si", "Al", "Al", "Al", "Al", "Al", "Al", "Al", "Al", "Ni", "Ni", "Ni", "Ni", "Ni", "Ni", "Ni", "Ni", "Al", "Al", "Al", "Al", "Al", "Al", "Al", "Al", "Ni", "Ni", "Ni", "Ni", "Ni", "Ni", "Ni", "Ni", "Al", "Al", "Al", "Al", "Al", "Al", "Al", "Al", "Ni", "Ni", "Ni", "Ni", "Ni", "Ni", "Ni", "Ni", "Al", "Al", "Al", "Al", "Al", "Al", "Al", "Al", "Ni", "Ni", "Ni", "Ni", "Ni", "Ni", "Ni", "Ni"], "positions_angstrom": [[9.229, 3.505, 21.246], [4.591, 6.257, 21.257], [7.651, 0.81, 21.257], [3.011, 3.552, 21.255], [6.113, 3.536, 21.329], [6.085, -1.813, 21.235], [1.512, 0.885, 21.285], [4.571, 0.889, 21.278], [7.65, 6.19, 21.27], [3.095, 8.829, 21.276], [6.135, 8.894, 21.247], [3.063, 7.071, 20.169], [6.14, 7.089, 20.194], [1.508, 4.399, 20.173], [4.593, 4.432, 20.244], [7.652, 4.404, 20.235], [7.634, -0.912, 20.18], [3.042, 1.773, 20.192], [6.12, 1.771, 20.236], [9.19, 7.045, 20.184], [4.59, 9.731, 20.167], [4.593, -0.87, 20.174], [4.599, 7.953, 18.882], [7.655, 7.954, 18.877], [3.066, 5.298, 18.888], [6.121, 5.298, 18.908], [9.181, 5.296, 18.897], [1.523, 2.641, 18.881], [4.588, 2.662, 18.907], [7.64, 2.647, 18.906], [3.058, 10.595, 18.883], [3.057, 0.01, 18.879], [6.115, 0.006, 18.885], [9.18, 3.528, 17.601], [4.594, 6.182, 17.6], [7.647, 0.883, 17.595], [3.058, 3.532, 17.599], [6.118, 3.535, 17.611], [6.121, -1.769, 17.587], [1.524, 0.88, 17.585], [4.589, 0.89, 17.598], [7.651, 6.18, 17.599], [3.058, 8.83, 17.59], [6.123, 8.838, 17.588], [3.058, 7.065, 16.49], [6.122, 7.067, 16.489], [1.527, 4.42, 16.492], [4.59, 4.418, 16.495], [7.649, 4.416, 16.497], [7.648, -0.882, 16.481], [3.059, 1.77, 16.488], [6.118, 1.773, 16.494], [9.18, 7.066, 16.484], [4.588, 9.718, 16.481], [4.59, -0.88, 16.484], [4.59, 7.944, 14.456], [7.65, 7.953, 14.455], [3.062, 5.298, 14.457], [6.121, 5.297, 14.458], [9.179, 5.294, 14.457], [1.531, 2.656, 14.455], [4.592, 2.655, 14.457], [7.65, 2.654, 14.458], [-0.005, -0.003, 14.454], [3.061, 0.003, 14.454], [6.119, 0.01, 14.455], [3.062, 7.07, 12.421], [6.123, 7.07, 12.421], [1.531, 4.419, 12.421], [4.592, 4.419, 12.421], [7.654, 4.419, 12.421], [7.654, -0.884, 12.421], [3.062, 1.768, 12.421], [6.123, 1.768, 12.421], [9.185, 7.07, 12.421], [4.592, 9.722, 12.421], [4.592, -0.884, 12.421], [9.184, 3.535, 11.312], [4.592, 6.186, 11.312], [7.654, 0.884, 11.312], [3.061, 3.535, 11.312], [6.123, 3.535, 11.312], [6.123, -1.768, 11.312], [1.531, 0.884, 11.312], [4.592, 0.884, 11.312], [7.654, 6.186, 11.312], [3.061, 8.838, 11.312], [6.123, 8.838, 11.312], [4.592, 7.954, 10.032], [7.654, 7.954, 10.032], [3.062, 5.303, 10.032], [6.123, 5.303, 10.032], [9.185, 5.303, 10.032], [1.531, 2.651, 10.032], [4.592, 2.651, 10.032], [7.654, 2.651, 10.032], [0.0, -0.0, 10.032], [3.062, -0.0, 10.032], [6.123, -0.0, 10.032], [3.062, 7.07, 8.748], [6.123, 7.07, 8.748], [1.531, 4.419, 8.748], [4.592, 4.419, 8.748], [7.654, 4.419, 8.748], [7.654, -0.884, 8.748], [3.062, 1.767, 8.748], [6.123, 1.767, 8.748], [9.184, 7.07, 8.748], [4.592, 9.721, 8.748], [4.592, -0.884, 8.748], [9.184, 3.535, 7.644], [4.592, 6.186, 7.644], [7.654, 0.884, 7.644], [3.061, 3.535, 7.644], [6.123, 3.535, 7.644], [6.123, -1.768, 7.644], [1.53, 0.884, 7.644], [4.592, 0.884, 7.644], [7.654, 6.186, 7.644], [3.061, 8.838, 7.644], [6.123, 8.838, 7.644], [4.591, 7.952, 5.5], [7.652, 7.952, 5.5], [3.06, 5.301, 5.5], [6.121, 5.301, 5.5], [9.183, 5.301, 5.5], [1.529, 2.65, 5.5], [4.591, 2.65, 5.5], [7.652, 2.65, 5.5], [10.714, 7.952, 5.5], [3.06, -0.002, 5.5], [6.122, -0.002, 5.5], [9.152, 6.817, 23.638], [12.892, 5.423, 23.662], [10.029, 9.484, 23.696], [13.776, 8.082, 23.605], [10.726, 12.209, 23.795], [14.608, 10.665, 23.69], [11.375, 14.845, 23.706], [15.254, 13.312, 23.779], [10.619, 4.72, 23.556], [6.748, 6.154, 23.628], [11.448, 7.474, 23.505], [7.641, 8.748, 23.526], [12.287, 10.233, 23.524], [8.529, 11.369, 23.627], [12.991, 12.783, 23.495], [9.164, 14.077, 23.822], [11.067, 6.132, 25.659], [7.245, 7.466, 25.689], [11.858, 8.78, 25.656], [8.019, 10.085, 25.687], [12.624, 11.437, 25.693], [8.784, 12.721, 25.766], [13.362, 14.079, 25.697], [9.541, 15.437, 25.769], [8.782, 5.489, 25.751], [12.594, 4.15, 25.752], [9.548, 8.115, 25.733], [13.373, 6.792, 25.712], [10.327, 10.76, 25.763], [14.138, 9.413, 25.735], [11.075, 13.456, 25.794], [14.908, 12.053, 25.784], [9.166, 6.79, 27.784], [12.993, 5.464, 27.784], [9.932, 9.441, 27.784], [13.758, 8.115, 27.784], [10.697, 12.092, 27.784], [14.524, 10.766, 27.784], [11.462, 14.744, 27.784], [15.289, 13.418, 27.784], [10.697, 4.801, 27.784], [6.87, 6.127, 27.784], [11.462, 7.452, 27.784], [7.636, 8.778, 27.784], [12.228, 10.104, 27.784], [8.401, 11.429, 27.784], [12.993, 12.755, 27.784], [9.166, 14.081, 27.784], [11.08, 6.127, 29.804], [7.253, 7.452, 29.804], [11.845, 8.778, 29.804], [8.018, 10.104, 29.804], [12.61, 11.429, 29.804], [8.784, 12.755, 29.804], [13.376, 14.081, 29.804], [9.549, 15.406, 29.804], [8.784, 5.464, 29.804], [12.61, 4.138, 29.804], [9.549, 8.115, 29.804], [13.376, 6.79, 29.804], [10.314, 10.766, 29.804], [14.141, 9.441, 29.804], [11.08, 13.418, 29.804], [14.907, 12.092, 29.804]]}, "structure_relaxed_by_DFT": {"cell_angstrom": [[7.654, -2.651, 0.0], [3.062, 10.605, 0.0], [0.0, 0.0, 35.304]], "elements": ["Ti", "Ti", "Ti", "Ti", "Ti", "Ti", "Ti", "Ti", "Ti", "Ti", "Ti", "C", "C", "C", "C", "C", "C", "C", "C", "C", "C", "C", "Ti", "Ti", "Ti", "Ti", "Ti", "Ti", "Ti", "Ti", "Ti", "Ti", "Ti", "C", "C", "C", "C", "C", "C", "C", "C", "C", "C", "C", "Ti", "Ti", "Ti", "Ti", "Ti", "Ti", "Ti", "Ti", "Ti", "Ti", "Ti", "Si", "Si", "Si", "Si", "Si", "Si", "Si", "Si", "Si", "Si", "Si", "Ti", "Ti", "Ti", "Ti", "Ti", "Ti", "Ti", "Ti", "Ti", "Ti", "Ti", "C", "C", "C", "C", "C", "C", "C", "C", "C", "C", "C", "Ti", "Ti", "Ti", "Ti", "Ti", "Ti", "Ti", "Ti", "Ti", "Ti", "Ti", "C", "C", "C", "C", "C", "C", "C", "C", "C", "C", "C", "Ti", "Ti", "Ti", "Ti", "Ti", "Ti", "Ti", "Ti", "Ti", "Ti", "Ti", "Si", "Si", "Si", "Si", "Si", "Si", "Si", "Si", "Si", "Si", "Si", "Al", "Al", "Al", "Al", "Al", "Al", "Al", "Al", "Ni", "Ni", "Ni", "Ni", "Ni", "Ni", "Ni", "Ni", "Al", "Al", "Al", "Al", "Al", "Al", "Al", "Al", "Ni", "Ni", "Ni", "Ni", "Ni", "Ni", "Ni", "Ni", "Al", "Al", "Al", "Al", "Al", "Al", "Al", "Al", "Ni", "Ni", "Ni", "Ni", "Ni", "Ni", "Ni", "Ni", "Al", "Al", "Al", "Al", "Al", "Al", "Al", "Al", "Ni", "Ni", "Ni", "Ni", "Ni", "Ni", "Ni", "Ni"], "positions_angstrom": [[9.23, 3.506, 21.222], [4.587, 6.239, 21.222], [7.672, 0.823, 21.226], [3.014, 3.536, 21.228], [6.113, 3.529, 21.294], [6.104, -1.803, 21.218], [1.528, 0.877, 21.248], [4.573, 0.895, 21.262], [7.65, 6.194, 21.258], [3.104, 8.835, 21.244], [6.138, 8.887, 21.223], [3.069, 7.07, 20.142], [6.132, 7.087, 20.167], [1.523, 4.405, 20.14], [4.59, 4.43, 20.203], [7.657, 4.41, 20.207], [7.644, -0.903, 20.154], [3.052, 1.769, 20.148], [6.125, 1.762, 20.199], [9.192, 7.054, 20.168], [4.598, 9.725, 20.131], [4.598, -0.874, 20.154], [4.6, 7.961, 18.852], [7.654, 7.95, 18.862], [3.066, 5.3, 18.854], [6.128, 5.3, 18.887], [9.188, 5.3, 18.872], [1.529, 2.64, 18.856], [4.593, 2.652, 18.883], [7.647, 2.648, 18.88], [3.064, 10.598, 18.862], [3.06, 0.009, 18.859], [6.116, -0.002, 18.863], [9.183, 3.531, 17.598], [4.596, 6.185, 17.596], [7.651, 0.884, 17.596], [3.064, 3.535, 17.594], [6.122, 3.536, 17.612], [6.122, -1.769, 17.59], [1.53, 0.882, 17.584], [4.594, 0.888, 17.596], [7.654, 6.183, 17.601], [3.061, 8.832, 17.588], [6.127, 8.838, 17.586], [3.062, 7.067, 16.49], [6.123, 7.062, 16.491], [1.528, 4.419, 16.493], [4.596, 4.415, 16.5], [7.653, 4.417, 16.504], [7.651, -0.884, 16.49], [3.064, 1.77, 16.488], [6.123, 1.772, 16.499], [9.183, 7.068, 16.493], [4.593, 9.72, 16.485], [4.591, -0.882, 16.488], [4.596, 7.953, 14.449], [7.653, 7.952, 14.45], [3.066, 5.299, 14.451], [6.128, 5.291, 14.452], [9.178, 5.301, 14.452], [1.53, 2.653, 14.449], [4.604, 2.655, 14.45], [7.646, 2.655, 14.453], [-0.005, 0.002, 14.448], [3.064, 0.001, 14.448], [6.126, 0.005, 14.45], [3.062, 7.07, 12.421], [6.123, 7.07, 12.421], [1.531, 4.419, 12.421], [4.592, 4.419, 12.421], [7.654, 4.419, 12.421], [7.654, -0.884, 12.421], [3.062, 1.768, 12.421], [6.123, 1.768, 12.421], [9.185, 7.07, 12.421], [4.592, 9.722, 12.421], [4.592, -0.884, 12.421], [9.184, 3.535, 11.312], [4.592, 6.186, 11.312], [7.654, 0.884, 11.312], [3.061, 3.535, 11.312], [6.123, 3.535, 11.312], [6.123, -1.768, 11.312], [1.531, 0.884, 11.312], [4.592, 0.884, 11.312], [7.654, 6.186, 11.312], [3.061, 8.838, 11.312], [6.123, 8.838, 11.312], [4.592, 7.954, 10.032], [7.654, 7.954, 10.032], [3.062, 5.303, 10.032], [6.123, 5.303, 10.032], [9.185, 5.303, 10.032], [1.531, 2.651, 10.032], [4.592, 2.651, 10.032], [7.654, 2.651, 10.032], [0.0, -0.0, 10.032], [3.062, -0.0, 10.032], [6.123, -0.0, 10.032], [3.062, 7.07, 8.748], [6.123, 7.07, 8.748], [1.531, 4.419, 8.748], [4.592, 4.419, 8.748], [7.654, 4.419, 8.748], [7.654, -0.884, 8.748], [3.062, 1.767, 8.748], [6.123, 1.767, 8.748], [9.184, 7.07, 8.748], [4.592, 9.721, 8.748], [4.592, -0.884, 8.748], [9.184, 3.535, 7.644], [4.592, 6.186, 7.644], [7.654, 0.884, 7.644], [3.061, 3.535, 7.644], [6.123, 3.535, 7.644], [6.123, -1.768, 7.644], [1.53, 0.884, 7.644], [4.592, 0.884, 7.644], [7.654, 6.186, 7.644], [3.061, 8.838, 7.644], [6.123, 8.838, 7.644], [4.591, 7.952, 5.5], [7.652, 7.952, 5.5], [3.06, 5.301, 5.5], [6.121, 5.301, 5.5], [9.183, 5.301, 5.5], [1.529, 2.65, 5.5], [4.591, 2.65, 5.5], [7.652, 2.65, 5.5], [10.714, 7.952, 5.5], [3.06, -0.002, 5.5], [6.122, -0.002, 5.5], [9.148, 6.823, 23.604], [12.875, 5.424, 23.624], [10.035, 9.488, 23.672], [13.775, 8.075, 23.556], [10.737, 12.211, 23.769], [14.608, 10.659, 23.647], [11.38, 14.849, 23.686], [15.232, 13.318, 23.756], [10.607, 4.728, 23.492], [6.719, 6.148, 23.565], [11.441, 7.48, 23.444], [7.637, 8.742, 23.476], [12.288, 10.237, 23.456], [8.547, 11.368, 23.578], [12.985, 12.79, 23.42], [9.167, 14.087, 23.754], [11.066, 6.138, 25.599], [7.243, 7.465, 25.626], [11.864, 8.777, 25.597], [8.02, 10.087, 25.626], [12.629, 11.433, 25.629], [8.785, 12.726, 25.705], [13.359, 14.084, 25.637], [9.54, 15.436, 25.713], [8.781, 5.497, 25.711], [12.595, 4.15, 25.724], [9.544, 8.121, 25.696], [13.378, 6.787, 25.675], [10.33, 10.764, 25.735], [14.144, 9.41, 25.689], [11.077, 13.461, 25.763], [14.906, 12.052, 25.746], [9.166, 6.791, 27.734], [12.992, 5.466, 27.734], [9.931, 9.443, 27.734], [13.758, 8.117, 27.734], [10.696, 12.094, 27.734], [14.523, 10.768, 27.734], [11.462, 14.745, 27.734], [15.289, 13.42, 27.734], [10.696, 4.803, 27.734], [6.869, 6.128, 27.734], [11.462, 7.454, 27.734], [7.635, 8.78, 27.734], [12.227, 10.106, 27.734], [8.4, 11.431, 27.734], [12.992, 12.757, 27.734], [9.166, 14.082, 27.734], [11.079, 6.128, 29.755], [7.252, 7.454, 29.755], [11.844, 8.78, 29.755], [8.018, 10.106, 29.755], [12.61, 11.431, 29.755], [8.783, 12.757, 29.755], [13.375, 14.082, 29.755], [9.548, 15.408, 29.755], [8.783, 5.466, 29.755], [12.61, 4.14, 29.755], [9.548, 8.117, 29.755], [13.375, 6.791, 29.755], [10.314, 10.768, 29.755], [14.14, 9.443, 29.755], [11.079, 13.42, 29.755], [14.906, 12.094, 29.755]]}, "work_of_adhesion_is_capped": "The calculated work to part is larger than the metal's own work of cohesion, so the work of adhesion is the latter. The work to part is the interface's, and a margin of under about 0.1 J/m² doesn't settle which would break first.", "run_times": ["search of a film's placings with PET-MAD (196 atoms): 49 s on 16 vCPUs (AMD EPYC).", "r²SCAN+rVV10 relaxation of a slab, 5 runs (64 to 196 atoms): 78 to 1,432 s each on 16 vCPUs (AMD EPYC, Intel Xeon)."]}